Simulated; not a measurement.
{"formula": "Ba3Rh6PtB2", "space_group": "R-3m", "property": "relaxed structure and formation energy", "method": {"name": "r²SCAN", "program": "dft", "known_error": "On alloys and other crystals with few anions or none in our tests, it missed measured formation enthalpies by 0.05 eV per atom and volumes by 1.5% on average. Its competing phases and elements may have used any of our builds. Put on one zero, their energies agreed within 0.13 meV per atom in nine of ten, but about one magnetic run in fifty ended in another state."}, "notes": ["A learned potential took the relaxation's first steps, and DFT finished it. No distortion of lower symmetry was looked for, except any that an order of spins or orbitals brings, so the crystal may be unstable against one.", "The values with spin–orbit coupling rest on a further run, with no atom moved. All the others leave it out.", "The hull is built from a list of measured and predicted phases of these elements, in the same method. Most of those were relaxed by a learned potential and then loosely by DFT, which in a few left the potential's cell as it was.", "In our tests the cohesive energies of 22 transition metals missed by 0.4 eV per atom on average, and a compound carries its elements' errors in proportion.", "The states at the Fermi level are averaged over about 0.1 eV.", "A label such as Ba1 counts that element's sites, in the structure's order.", "Our list of phases has no other structure of this formula, so none was compared."], "structure": {"cell": {"a": 5.645, "c": 22.967}, "sites": [["Ba", "3a", 0, 0, 0], ["Ba", "6c", 0, 0, 0.1443], ["Rh", "18h", 0.1596, 0.8404, 0.396], ["Pt", "3b", 0, 0, 0.5], ["B", "6c", 0, 0, 0.3295]], "relaxed_in": "r²SCAN", "before_relaxation": {"source": "a calculated one from the Open Quantum Materials Database", "space_group": "R-3m", "cell": {"a": 5.702, "c": 23.204}, "sites": [["Ba", "3a", 0, 0, 0], ["Ba", "6c", 0, 0, 0.1442], ["Rh", "18h", 0.16, 0.84, 0.3961], ["Pt", "3b", 0, 0, 0.5], ["B", "6c", 0, 0, 0.33]]}}, "values": {"formation_energy_eV_per_atom": -0.459, "energy_above_hull_meV_per_atom": 0, "cohesive_energy_eV_per_atom": 5.19, "band_gap_eV": 0.0, "states_at_fermi_level_per_eV_per_atom": 0.47, "unenhanced_sommerfeld_coefficient_mJ_per_K2_per_mol_of_atoms": 1.1, "density_g_per_cm3": 9.79, "volume_Å3_per_atom": 17.61, "magnetic_order": "none", "formation_energy_with_spin_orbit_eV_per_atom": -0.452, "band_gap_with_spin_orbit_eV": 0.0, "states_at_fermi_level_with_spin_orbit_per_eV_per_atom": 0.47, "dimensions_of_bonding": 3, "is_polar": false, "nearest_neighbours_Å": {"Rh–B": 2.17, "Rh–Pt": 2.85, "Ba–Rh": 3.17, "Ba–Pt": 3.3}, "neighbours": {"Ba1": "12 Rh at 3.17 Å, 6 B at 3.26 Å and 2 Ba at 3.31 Å", "Ba2": "3 Pt at 3.30 Å, 4 Ba (1 at 3.31 and 3 at 3.42 Å) and 9 Rh (3 at 3.36 and 6 at 3.39 Å)", "Rh": "2 B at 2.17 and 2.18 Å (97° apart), 5 Rh (2 at 2.70, 1 at 2.88 and 2 at 2.94 Å), 1 Pt at 2.85 Å and 5 Ba (2 at 3.17, 1 at 3.36 and 2 at 3.39 Å)", "Pt": "6 Rh at 2.85 Å and 6 Ba at 3.30 Å [icosahedron]", "B": "6 Rh (3 at 2.17 and 3 at 2.18 Å) and 3 Ba at 3.26 Å"}, "lowest_mixture_of_other_formulas": [{"formula": "Ba3Rh7B2", "space_group": "R-3m", "share_of_atoms": 0.571, "formation_energy_eV_per_atom": -0.35, "structure_is_from": "OQMD"}, {"formula": "Ba2Rh9B6", "space_group": "R-3m", "share_of_atoms": 0.202, "formation_energy_eV_per_atom": -0.512, "structure_is_from": "our own calculations"}, {"formula": "BaPt", "space_group": "P6_3/mmc", "share_of_atoms": 0.167, "formation_energy_eV_per_atom": -0.893, "structure_is_from": "the Materials Project"}, {"formula": "Rh", "share_of_atoms": 0.059}], "energy_above_that_mixture_meV_per_atom": -6}, "notes_on_the_results": {"notes": ["The formation energy is relative to bcc Ba, fcc Rh, fcc Pt and α-rhombohedral B.", "The relaxed crystal is itself among the listed phases, one from OQMD.", "No lower state came from starting with parallel spins."]}, "run_times": {"relaxation_and_ground_state": ["The learned potential PET-MAD, first guess at the structure, which DFT may not use (12 atoms): 12 s on 4 vCPUs (AMD EPYC).", "r²SCAN single point, 5 runs (12 atoms): from 11 s (49 k-points, spin-polarised) to 26 s (500 k-points) on 4 vCPUs (AMD EPYC), summing to 82 s.", "r²SCAN relaxation (12 atoms, 196 k-points, 5 steps): 8 s on 16 vCPUs (AMD EPYC).", "r²SCAN single point with band energies (12 atoms, 196 k-points, bands at 150 k-points): 16 s on 16 vCPUs (AMD EPYC).", "r²SCAN single point with density of states (12 atoms, 108 k-points, 864-point k-mesh for the density of states): 11 s on 16 vCPUs (AMD EPYC).", "r²SCAN+SOC single point with density of states (12 atoms, 108 k-points, 864-point k-mesh for the density of states): 31 s on 16 vCPUs (AMD EPYC).", "Together these used 24 vCPU-minutes."]}}